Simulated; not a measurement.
{"property": "hyperfine couplings of a paramagnetic defect, as ESR and ENDOR would see them", "host": "silicon", "formula": "Si", "defect": "B on a site of Si next to In on a site of Si", "symbol": "B_Si–In_Si", "charge": -1, "spin_S": "1/2", "method": "Every coupling is calculated by DFT, and not measured, in the plane-wave PAW program VASP 6.6.1 (a patched build), with the tensors as in Szász, Hornos, Marsman and Gali (Phys. Rev. B 88, 075202). Each is under its method's name: the screened hybrid HSE06; DD-PBE0, an unscreened hybrid with a share of 1/ε∞ = 0.089 of exact exchange (with ε∞ from HSE06 in our DFT code); the meta-GGA r²SCAN; or the GGA PBEsol. With less exact exchange a trapped carrier tends to spread further. The cell has 216 sites, on r²SCAN's lattice from our DFT code, with the Γ point alone, a cutoff of 400 eV and the PAW files B, In and Si_GW. The starting structure and the spin came from an earlier search over sites, shapes and spins, in r²SCAN and HSE06 in our DFT code. HSE06 relaxed it at that spin, aiming at forces under 0.05 eV/Å. Each method was then made self-consistent at that one structure and spin, from HSE06's orbitals. To show the one k-point's error, which is probably smaller in the hybrids, PBEsol was also run on a 2×2×2 Monkhorst–Pack mesh. The contact term includes VASP's perturbative term for the core's polarisation at B, which VASP finds with a GGA's potential in every method. It leaves out the frozen core's polarisation at In and Si. No quadrupole coupling is given for In, as the field gradient there depends too much on the PAW file or on spin–orbit coupling. The calculation is scalar-relativistic, with no spin–orbit coupling, and so has no g shift and no orbital term. It has no vibrations either. Nuclear spins, moments and abundances are from EasySpin's table, after Stone (IAEA INDC(NDS)-0658 and 0650).", "lab_check": "For nuclei other than transition-metal guests' own, the method passed its check against 73 measured couplings of 45 centres: HSE06's median error in a coupling's size was 7%, with 65 within 30%. DD-PBE0's was 7%, r²SCAN's 10% and PBEsol's 19%. HSE06's median error in 16 measured quadrupole couplings' sizes was 8%, and 58 of 71 centres had the point group of their source's model. Signs weren't checked, and many of the measured values were read from abstracts or from others' tables. Another 8 measured centres have no finished calculation.", "known_error": "In tests in HSE06 on a few centres, the largest coupling of the atom with the most spin changed by up to 7% in a cell twice as large (5 centres, in SiC, AlN, Si₃N₄ and HfO₂), by up to 3% with a higher cutoff and finer grids (9 centres), and by under 1% when relaxed further (10). In the first two of those tests, weaker couplings changed by up to 11% and 6%. All of those were at the Γ point. For five more centres in smaller cells of InGaZnO₄, In₂O₃ and ZnO, three of them at a mean-value point, the higher cutoff and finer grids changed none by over 4%. In narrower gaps the spin reaches further, and the errors are larger: for Se⁺ in Si, in PBEsol, 512 sites on a mesh changed the nearest Si's coupling by about 20%, and a weaker one by over a factor of two. Each PAW file was tested on a few small radicals or free ions, against all-electron X2C in PySCF in the same functional, with the coupling's operator by our own code. Each isotope below has VASP's error in a for the worst test with s-like spin, and for the worst with pure p or d spin, whose a comes from polarisation alone, where there was such a test. Those errors are percentages of the all-electron HSE06 value, and a positive one lies on the side away from zero. With p or d spin, much of r²SCAN's and PBEsol's difference from HSE06 in a is this error in the core's treatment, so b and the atoms' spins compare the functionals more fairly. The field gradients weren't tested in that way. Quadrupole couplings of B, Zn, Ga, Ge and In may be somewhat off. Searching 61 defects again, with three times the random moves, found a lower state at 7 of their 183 stable charges (4%).", "definitions": "Couplings are for H = S·A·I, with the state's whole spin S, and include the sign of the isotope's magnetic moment. The isotropic part a is the contact term. The axial part b is half of the dipolar principal value of largest size, so an axial tensor has a + 2b along its axis and a − b across it. At g = 2, 28.0 MHz splits a line by 1 mT. Vzz is the electric field gradient's principal value of largest size, and η is |Vxx − Vyy|/|Vzz|. In the methods other than HSE06, b and Vzz are from the principal values whose axes lie nearest to HSE06's. An atom's spin is the net spin, in electrons, of all the space that is nearer to it than to any other atom, so a vacancy's is shared among its neighbours. The parts by angular momentum are those within its PAW sphere, which misses much of a diffuse orbital and can take in some of a neighbour's. Places are in Å from the defect's middle. They and the axes are in the Cartesian frame of the primitive cell below. A small v is a vacancy.", "notes": ["In PBEsol on the mesh a level is partly filled, or a filled one lies above an empty one, so there the state isn't a gapped ground state at this spin."], "structure_in_HSE06": {"in_words": "One B lies 0.35 Å from a 4-fold site of Si, with 3 Si at 2.04 Å and 1 In at 2.46 Å. One In lies on a 4-fold site of Si, with 1 B at 2.46 Å and 3 Si at 2.56 Å. Those two atoms are 2.46 Å apart.", "atoms_as_element_x_y_z_spin": ["B -0.71 0.71 0.71 0.31", "In 0.71 -0.71 -0.71 0.12", "Si -1.75 -0.70 1.75 0.01", "Si -1.75 1.74 -0.70 0.01", "Si 0.70 1.74 1.75 0.01", "Si 2.26 0.61 -2.26 0.02", "Si 2.26 -2.26 0.62 0.02", "Si -0.62 -2.26 -2.26 0.02"]}, "spin_on_all_atoms_by_element": {"HSE06": {"B": 0.31, "In": 0.12, "Si": 0.57}, "DD-PBE0": {"B": 0.26, "In": 0.1, "Si": 0.65}, "r²SCAN": {"B": 0.28, "In": 0.1, "Si": 0.62}, "PBEsol": {"B": 0.19, "In": 0.08, "Si": 0.73}, "PBEsol on the mesh": {"B": 0.21, "In": 0.09, "Si": 0.69}}, "isotopes": {"¹¹⁵In": {"I": "9/2", "γ/2π_MHz/T": 9.386, "Q_barn": 0.77, "natural_abundance_percent": 95.71, "tests_on_radicals": {"with s-like spin": {"all_electron_a_in_HSE06_MHz": 3007, "VASP's_error_percent": {"HSE06": -1, "r²SCAN": 1, "PBEsol": 4}}, "with pure p spin": {"all_electron_a_in_HSE06_MHz": -489, "VASP's_error_percent": {"HSE06": 8, "r²SCAN": 53, "PBEsol": 2}}, "VASP's_error_in_b_in_HSE06_percent": 2}}, "¹¹B": {"I": "3/2", "γ/2π_MHz/T": 13.663, "Q_barn": 0.04059, "natural_abundance_percent": 80.1, "tests_on_radicals": {"with s-like spin": {"all_electron_a_in_HSE06_MHz": 375, "VASP's_error_percent": {"HSE06": 1, "r²SCAN": 2, "PBEsol": 4}}, "with pure p spin": {"all_electron_a_in_HSE06_MHz": -22.0, "VASP's_error_percent": {"HSE06": 99, "r²SCAN": -81, "PBEsol": 5}}, "VASP's_error_in_b_in_HSE06_percent": 2}}, "²⁹Si": {"I": "1/2", "γ/2π_MHz/T": -8.465, "natural_abundance_percent": 4.6832, "tests_on_radicals": {"with s-like spin": {"all_electron_a_in_HSE06_MHz": -416, "VASP's_error_percent": {"HSE06": 1, "r²SCAN": -5, "PBEsol": 2}}, "with pure p spin": {"all_electron_a_in_HSE06_MHz": -145, "VASP's_error_percent": {"HSE06": 3, "r²SCAN": -15, "PBEsol": 8}}, "VASP's_error_in_b_in_HSE06_percent": -1}}}, "about_the_shells": "No symmetry was imposed on the runs. The approximate point group has those of the crystal's operations that keep the nearby atoms within 0.07 Å (0.2 Å in a flexible network, if its bonds match), and the main spins and their couplings within 15%, in HSE06 or on a mesh if one was run. Spins and tensors are averaged over it, since the supercell and its k-point often have less symmetry than the defect. Where they split like nuclei by more than that, the group found is too low. A shell is the nuclei of one element that lie about as far from the defect's middle and whose principal values match within about 5% of the largest, by symmetry or by chance. Its values are their mean, and its place, neighbours and axis are those of one of them. Only the defect's own atoms, those with the most spin and the most strongly coupled are given, and none that lies nearly as close to the defect's image in the next cell. The values are for one frozen structure, whose spin can be gathered on fewer atoms than ESR finds. A real centre that hops or tunnels between like distortions shows their average, and one on another of the host's sites may differ.", "approximate_point_group": "C3v", "shells": [{"nucleus": "¹¹⁵In", "count": 1, "role": "the defect's own", "place_Å": "0.71 -0.71 -0.71", "from_the_nearest_atom_with_the_most_spin_Å": 2.46, "neighbours": "1 B at 2.46 Å and 3 Si at 2.56 Å", "spin_on_each_atom": {"HSE06": 0.117, "DD-PBE0": 0.096, "r²SCAN": 0.097, "PBEsol": 0.076, "PBEsol on the mesh": 0.091}, "spin_in_its_sphere_in_HSE06": {"s": 0.006, "p": 0.16, "d": 0.013}, "isotropic_a_MHz": {"DD-PBE0": -13.6}, "axial_b_MHz": {"HSE06": 86.6, "DD-PBE0": 71.7, "r²SCAN": 76.7, "PBEsol": 55.2, "PBEsol on the mesh": 63.4}, "principal_values_in_HSE06_MHz": [155, -105, -105], "axis_of_b_in_HSE06": "0.58 -0.58 -0.58"}, {"nucleus": "¹¹B", "count": 1, "role": "the defect's own and the one with the most spin in HSE06", "place_Å": "-0.71 0.71 0.71", "neighbours": "3 Si at 2.04 Å and 1 In at 2.46 Å", "spin_on_each_atom": {"HSE06": 0.311, "DD-PBE0": 0.255, "r²SCAN": 0.285, "PBEsol": 0.191, "PBEsol on the mesh": 0.214}, "spin_in_its_sphere_in_HSE06": {"s": 0.011, "p": 0.142}, "isotropic_a_MHz": {"HSE06": 24.6, "DD-PBE0": 19.7, "r²SCAN": 44.2, "PBEsol": 15.4, "PBEsol on the mesh": 16.9}, "core's_part_of_a_in_HSE06_MHz": -24.1, "axial_b_MHz": {"HSE06": 17.6, "DD-PBE0": 14.7, "r²SCAN": 17.1, "PBEsol": 10.8, "PBEsol on the mesh": 12.0}, "principal_values_in_HSE06_MHz": [59.7, 7.03, 7.03], "axis_of_b_in_HSE06": "0.58 -0.58 -0.58", "quadrupole_coupling_eQVzz/h_MHz": {"HSE06": 1.6, "DD-PBE0": 1.37, "r²SCAN": 1.42, "PBEsol": 1.15, "PBEsol on the mesh": 1.3}, "η_in_HSE06": 0.0}, {"nucleus": "²⁹Si", "count": 3, "place_Å": "-3.21 3.20 0.50", "from_the_nearest_atom_with_the_most_spin_Å": 3.54, "neighbours": "4 Si at 2.36 to 2.39 Å", "spin_on_each_atom": {"HSE06": 0.048, "DD-PBE0": 0.044, "r²SCAN": 0.046, "PBEsol": 0.039, "PBEsol on the mesh": 0.043}, "spin_in_its_sphere_in_HSE06": {"s": 0.004, "p": 0.02, "d": 0.001}, "isotropic_a_MHz": {"HSE06": -31.9, "DD-PBE0": -27.1, "r²SCAN": -34.4, "PBEsol": -24.2, "PBEsol on the mesh": -27.9}, "axial_b_MHz": {"HSE06": -6.89, "DD-PBE0": -6.34, "r²SCAN": -6.52, "PBEsol": -5.39, "PBEsol on the mesh": -5.81}, "principal_values_in_HSE06_MHz": [-45.7, -25.3, -24.7], "axis_of_b_in_HSE06": "0.59 -0.59 -0.55"}, {"nucleus": "²⁹Si", "count": 3, "place_Å": "0.70 1.74 1.75", "from_the_nearest_atom_with_the_most_spin_Å": 2.04, "neighbours": "1 B at 2.04 Å and 3 Si at 2.39 Å", "spin_on_each_atom": {"HSE06": 0.014, "DD-PBE0": 0.016, "r²SCAN": 0.01, "PBEsol": 0.017, "PBEsol on the mesh": 0.019}, "spin_in_its_sphere_in_HSE06": {"s": -0.002, "p": -0.002, "d": 0.007}, "isotropic_a_MHz": {"HSE06": 17.5, "DD-PBE0": 13.1, "r²SCAN": 12.3, "PBEsol": 8.94, "PBEsol on the mesh": 7.64}, "axial_b_MHz": {"HSE06": -0.99, "DD-PBE0": -1.16, "r²SCAN": -0.95, "PBEsol": -1.28, "PBEsol on the mesh": -1.32}, "principal_values_in_HSE06_MHz": [19.0, 18.0, 15.5], "axis_of_b_in_HSE06": "0.20 0.69 0.69"}, {"nucleus": "²⁹Si", "count": 3, "place_Å": "3.57 -0.83 -3.57", "from_the_nearest_atom_with_the_most_spin_Å": 6.25, "neighbours": "4 Si at 2.35 to 2.36 Å", "spin_on_each_atom": {"HSE06": 0.019, "DD-PBE0": 0.019, "r²SCAN": 0.019, "PBEsol": 0.018, "PBEsol on the mesh": 0.018}, "spin_in_its_sphere_in_HSE06": {"s": 0.001, "p": 0.008, "d": 0.001}, "isotropic_a_MHz": {"HSE06": -5.52, "DD-PBE0": -4.38, "r²SCAN": -7.06, "PBEsol": -4.18, "PBEsol on the mesh": -7.76}, "axial_b_MHz": {"HSE06": -2.85, "DD-PBE0": -2.87, "r²SCAN": -2.9, "PBEsol": -2.74, "PBEsol on the mesh": -2.5}, "principal_values_in_HSE06_MHz": [-11.2, -2.77, -2.58], "axis_of_b_in_HSE06": "0.62 -0.49 -0.61"}, {"nucleus": "²⁹Si", "count": 3, "place_Å": "-4.58 4.58 -0.85", "from_the_nearest_atom_with_the_most_spin_Å": 5.69, "neighbours": "4 Si at 2.36 Å", "spin_on_each_atom": {"HSE06": 0.013, "DD-PBE0": 0.013, "r²SCAN": 0.013, "PBEsol": 0.012, "PBEsol on the mesh": 0.012}, "spin_in_its_sphere_in_HSE06": {"s": 0.001, "p": 0.005}, "isotropic_a_MHz": {"HSE06": -6.45, "DD-PBE0": -5.78, "r²SCAN": -7.52, "PBEsol": -5.9, "PBEsol on the mesh": -7.22}, "axial_b_MHz": {"HSE06": -1.8, "DD-PBE0": -1.73, "r²SCAN": -1.75, "PBEsol": -1.6, "PBEsol on the mesh": -1.5}, "principal_values_in_HSE06_MHz": [-10.1, -4.8, -4.49], "axis_of_b_in_HSE06": "0.67 -0.67 0.33"}, {"nucleus": "²⁹Si", "count": 3, "place_Å": "2.26 -2.26 0.62", "from_the_nearest_atom_with_the_most_spin_Å": 4.19, "neighbours": "3 Si at 2.32 to 2.35 Å and 1 In at 2.56 Å", "spin_on_each_atom": {"HSE06": 0.023, "DD-PBE0": 0.022, "r²SCAN": 0.021, "PBEsol": 0.019, "PBEsol on the mesh": 0.022}, "spin_in_its_sphere_in_HSE06": {"p": 0.009, "d": 0.001}, "isotropic_a_MHz": {"HSE06": -2.84, "DD-PBE0": -2.24, "r²SCAN": -4.39, "PBEsol": -2.94, "PBEsol on the mesh": -3.29}, "axial_b_MHz": {"HSE06": -3.04, "DD-PBE0": -2.82, "r²SCAN": -2.88, "PBEsol": -2.45, "PBEsol on the mesh": -2.51}, "principal_values_in_HSE06_MHz": [-8.91, 0.48, -0.08], "axis_of_b_in_HSE06": "0.70 -0.70 0.16"}, {"nucleus": "²⁹Si", "count": 3, "place_Å": "-3.23 5.95 3.23", "from_the_nearest_atom_with_the_most_spin_Å": 6.33, "neighbours": "4 Si at 2.36 Å", "spin_on_each_atom": {"HSE06": 0.008, "DD-PBE0": 0.009, "r²SCAN": 0.009, "PBEsol": 0.009, "PBEsol on the mesh": 0.01}, "spin_in_its_sphere_in_HSE06": {"p": 0.004}, "isotropic_a_MHz": {"HSE06": -2.57, "DD-PBE0": -2.24, "r²SCAN": -3.61, "PBEsol": -2.28, "PBEsol on the mesh": -4.35}, "axial_b_MHz": {"HSE06": -1.34, "DD-PBE0": -1.51, "r²SCAN": -1.45, "PBEsol": -1.54, "PBEsol on the mesh": -1.49}, "principal_values_in_HSE06_MHz": [-5.25, -1.24, -1.23], "axis_of_b_in_HSE06": "-0.57 0.59 0.57"}], "agreement_between_methods": {"about": "Each is against HSE06. The overlap is 1 − Σ|s − s′|/Σ(|s| + |s′|) over all atoms, and is 1 where their spins are the same. The counts and the mean are over the shells above that have a principal value of 5 MHz or more in HSE06, and the mean is of the changes' sizes, in the principal value whose axis lies nearest to that of HSE06's largest.", "DD-PBE0": {"overlap_of_the_atoms'_spins": 0.91, "shells_with_the_same_sign_of_a": "8 of 8", "same_strongest_shell": true, "mean_change_in_the_largest_principal_value_percent": 12}, "r²SCAN": {"overlap_of_the_atoms'_spins": 0.94, "shells_with_the_same_sign_of_a": "8 of 8", "same_strongest_shell": true, "mean_change_in_the_largest_principal_value_percent": 22}, "PBEsol": {"overlap_of_the_atoms'_spins": 0.8, "shells_with_the_same_sign_of_a": "7 of 8", "same_strongest_shell": true, "mean_change_in_the_largest_principal_value_percent": 20}}, "host_crystal": {"space_group": "Fd-3m", "primitive_cell_Å": ["0.0000 2.7221 -2.7221", "-2.7221 -2.7221 0.0000", "0.0000 2.7221 2.7221"], "supercell_matrix": [[-3, -6, -3], [-3, 0, 3], [-3, 0, -3]], "nearest_image_Å": 16.3}, "run_times": ["a rough start in PBEsol or PBEsol+U, an HSE06 relaxation, and the couplings in HSE06 and then in the three other methods, and in PBEsol on a mesh, in VASP (216 atoms): 5,881 s on 32 vCPUs (AMD EPYC)."]}